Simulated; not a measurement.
{"material": "amorphous SiO₂/largely crystalline HfO₂ with an oxide layer of 50% Ge and 50% Pm", "family": "dipole layers between amorphous silica and largely crystalline hafnia", "design": {"dopant": "Pm", "codopant": "Ge", "share": 50}, "added_cations_1e14_per_cm2": {"Ge": 3.63, "Pm": 3.63}, "method": "Learned potentials made this structure. NEP89 quenched the two films, and PET-MAD relaxed them, and then, with every mass set to 25 u, melted the middle of the stack at 5000 K, held it at 3200 K for 4.5 ps, cooled it to 1400 K in 9 ps and then to 100 K, and relaxed it. r²SCAN in our DFT code at 500 eV (PAW, Γ point, dipole correction) then relaxed it for up to 12 steps, towards 0.12 eV/Å. Atoms tagged 0 stayed where the potentials put them, and those tagged 2 moved as one body. The undoped stacks' and crystalline oxides' values were calculated beforehand in our DFT code, with the same PAW files. A threshold shift is the vacuum step of a blank, which is the same stack with a layer of HfO₂, less this stack's. The learned potential is poor for open 4f shells, so it melted La in place of Pm, and only the DFT relaxation tells the two apart. There Pm is trivalent, with its 4f electrons held in the core, so their levels are left out of the gap.", "check_against_measurements": "This method missed its check: for six elements, differences between mean shifts were 0.32 V off, where 0.25 was allowed and predicting no change gives 0.44. That supports a large change's direction, and not its size. The other quantities are unchecked. No measured shift was compared for Ge. No measured shift was compared for Pm.", "limits": "There is no silicon channel, gate metal or fixed charge, and the layer was put at the interface by hand. The potentials have no explicit long-range electrostatics. PET-MAD's energies favour large dipoles more than r²SCAN's do, so it probably exaggerates differences between layers. The slab's free faces can set its gap. The melt's height is fixed by an assumed volume for each oxide, which the added thickness mostly repeats.", "note": "This is one small glass. Its step scatters from glass to glass by 0.6 to 1.2 V, depending on the layer, so only the mean of many is a prediction. A state's shares are as our DFT code divides it among the atoms, and another division would give other shares.", "caution": "Some of these results are doubtful; see the notes after them.", "zero_of_the_shifts": "The blank only adds HfO₂ to HfO₂, which should shift nothing, yet its vacuum step lies 0.26 ± 0.05 V from that of the stack with no layer, for an unknown cause. So the zero of these shifts is unsure by about that much, and those from the blank were mostly more negative than the measured ones. This layer's mean shift is negative from the blank and positive from the stack with no layer, so the calculation doesn't show which way it moves a threshold.", "threshold_shift_of_all_cells_V": {"mean": -0.233, "standard_error": 0.072, "cells": 126, "mean_from_the_stack_with_no_layer": 0.036}, "r2SCAN": {"vacuum_step_hafnia_less_silica_eV": -1.717, "slab_gap_eV": 3.656, "highest_filled_state_shares": {"O": 0.95, "Si": 0.02, "Hf": 0.02, "Ge": 0.0, "Pm": 0.01}, "lowest_empty_state_shares": {"O": 0.43, "Si": 0.0, "Hf": 0.5, "Ge": 0.06, "Pm": 0.01}, "threshold_shift_V": -0.113, "largest_force_left_eV_per_angstrom": 0.061, "dopants": {"Ge": {"effective_coordination_number": 4.14, "oxygen_bond_angstrom": 1.781, "share_of_its_oxygens_on_Si": 0.13, "share_of_its_oxygens_on_Hf": 0.67}, "Pm": {"effective_coordination_number": 5.55, "oxygen_bond_angstrom": 2.388, "share_of_its_oxygens_on_Si": 0.27, "share_of_its_oxygens_on_Hf": 0.73}}, "Si_O_Si_bridges": 44, "oxygens_on_one_Si": 8, "O_O_bonds": 0}, "structure_from_the_learned_potentials": {"cell_angstrom": [10.5, 10.5, 29.0], "elements": "O O Si O O Si O O O O Si Si O Si O O Si Si Si O Si O O O Si Si O O O O Si Si O O O O Si O O O O O Si O Si Si O Si O O O O Si O O O O O O O O Si O Si Si Si O O Si O O O O O Hf O O O O O O Hf Hf Hf Hf O Hf Hf O O O O O O O Hf O Hf O O O O O O Hf O Hf Hf O O Hf O Hf O O O O O Hf Hf Hf O O Hf O O O Hf O O O Hf Hf O O Hf O O O O Hf Hf O O Ge O O O Pm O O Pm O O O O Pm O Ge O Ge O Pm Ge O O", "tags": "1001110011011110011100101001010001101000000101000011000101100111111101012112212121111221111122222121122112221122212211111111222211122122121122221111111111111111111111", "positions_angstrom": [[9.855, 6.869, 11.545], [4.109, 6.675, 7.27], [1.584, 4.051, 7.794], [8.362, 1.175, 11.017], [8.91, 9.33, 12.012], [1.759, 2.798, 10.413], [2.352, 7.379, 5.517], [8.678, 5.124, 7.411], [2.131, 1.541, 9.436], [8.776, 3.341, 9.493], [1.629, 8.667, 6.238], [6.908, 3.822, 12.372], [9.255, 0.25, 14.451], [1.847, 8.574, 9.515], [6.35, 10.112, 12.034], [1.655, 8.47, 7.864], [7.398, 9.168, 8.327], [3.507, 6.988, 11.608], [7.761, 10.197, 11.273], [3.907, 1.471, 15.154], [3.836, 0.393, 6.095], [2.869, 3.189, 7.326], [2.93, 6.303, 12.988], [0.127, 3.354, 7.629], [2.154, 5.081, 13.783], [7.943, 5.652, 6.047], [7.91, 9.407, 5.227], [0.47, 9.005, 10.308], [6.96, 10.434, 7.407], [2.365, 7.367, 10.495], [5.672, 6.67, 7.69], [6.789, 10.482, 5.786], [5.194, 10.15, 5.545], [3.047, 9.63, 9.641], [4.49, 8.187, 12.059], [5.534, 3.272, 6.452], [10.228, 8.408, 11.647], [0.074, 8.82, 5.75], [6.182, 8.06, 8.386], [6.534, 6.389, 6.359], [7.602, 4.289, 5.174], [2.514, 9.981, 5.844], [3.943, 3.288, 6.096], [4.605, 1.056, 10.283], [9.007, 8.393, 5.952], [5.041, 9.514, 12.851], [3.984, 0.674, 7.701], [2.973, 6.073, 6.264], [8.116, 2.613, 7.077], [3.692, 1.853, 5.342], [0.268, 2.472, 10.998], [1.735, 4.118, 9.444], [9.042, 3.619, 7.925], [3.614, 4.779, 5.442], [7.008, 1.477, 5.141], [4.925, 3.512, 9.914], [8.846, 6.849, 5.4], [2.999, 2.81, 11.508], [5.714, 2.694, 12.229], [8.65, 8.45, 7.551], [5.913, 5.393, 8.658], [3.447, 0.619, 9.223], [8.51, 3.41, 12.096], [9.166, 2.554, 10.854], [4.55, 2.462, 11.08], [5.484, 4.993, 10.142], [0.483, 8.649, 13.145], [6.7, 4.945, 11.215], [7.038, 2.917, 5.911], [7.687, 9.56, 9.809], [1.665, 5.462, 7.016], [5.438, 9.324, 14.38], [0.463, 6.013, 23.852], [2.818, 9.535, 15.412], [2.532, 4.591, 19.598], [8.103, 7.754, 21.843], [5.382, 0.759, 22.039], [8.988, 0.756, 18.186], [8.147, 2.502, 23.798], [4.145, 6.016, 20.116], [0.457, 2.513, 23.857], [5.417, 2.597, 18.732], [2.755, 7.71, 19.67], [0.32, 4.638, 16.504], [5.41, 6.151, 18.362], [0.456, 9.516, 23.859], [6.855, 4.254, 23.425], [8.041, 7.488, 16.315], [6.706, 4.452, 18.536], [6.151, 0.639, 18.726], [9.108, 5.61, 15.937], [4.06, 4.282, 18.069], [8.103, 4.252, 21.84], [8.147, 9.499, 23.804], [5.382, 4.259, 22.035], [1.605, 7.764, 23.43], [0.132, 0.761, 22.041], [2.795, 0.904, 19.703], [2.853, 7.77, 21.843], [4.08, 2.517, 20.253], [1.61, 5.48, 17.684], [8.103, 0.751, 21.845], [5.382, 7.762, 22.037], [9.768, 2.958, 15.307], [0.166, 2.052, 18.338], [0.13, 7.764, 22.043], [4.267, 2.51, 22.324], [6.853, 7.754, 23.428], [1.481, 2.95, 16.846], [5.609, 2.651, 16.672], [1.603, 0.764, 23.433], [8.152, 5.998, 23.798], [9.518, 2.508, 22.327], [9.52, 3.823, 18.013], [5.706, 2.507, 23.852], [2.898, 9.515, 23.803], [1.59, 2.793, 19.579], [0.933, 0.316, 19.175], [8.322, 4.117, 19.714], [10.243, 9.509, 17.929], [3.487, 3.002, 16.342], [1.068, 4.391, 12.855], [6.444, 6.279, 16.593], [7.825, 0.778, 19.759], [2.854, 4.262, 21.839], [2.903, 6.014, 23.793], [2.901, 2.517, 23.801], [9.52, 6.008, 22.326], [6.95, 2.591, 20.087], [9.015, 6.024, 20.199], [3.929, 7.48, 17.925], [9.516, 9.511, 22.33], [6.852, 0.754, 23.43], [6.645, 7.329, 19.367], [5.71, 6.008, 23.849], [4.27, 6.011, 22.321], [1.562, 6.168, 20.156], [0.132, 4.259, 22.041], [8.53, 7.76, 14.323], [3.157, 4.294, 14.816], [1.608, 4.261, 23.428], [4.266, 9.511, 22.328], [5.705, 9.507, 23.856], [2.853, 0.768, 21.846], [8.302, 7.636, 19.808], [0.402, 0.649, 16.69], [1.105, 5.818, 14.908], [3.731, 0.05, 12.787], [9.571, 5.497, 13.255], [7.272, 9.222, 16.632], [3.612, 9.564, 20.121], [2.184, 7.556, 16.23], [9.413, 2.393, 20.168], [1.398, 8.422, 18.32], [8.942, 9.345, 20.085], [3.658, 1.434, 17.954], [5.302, 10.229, 16.478], [10.304, 8.61, 16.011], [10.474, 1.357, 15.121], [1.342, 1.211, 14.026], [9.71, 9.056, 14.334], [4.368, 5.913, 10.791], [7.433, 3.953, 16.036], [2.865, 0.365, 14.282], [9.06, 7.754, 18.139], [7.08, 4.45, 13.83]]}, "structure_after_r2SCAN": {"cell_angstrom": [10.5, 10.5, 29.0], "elements": "O O Si O O Si O O O O Si Si O Si O O Si Si Si O Si O O O Si Si O O O O Si Si O O O O Si O O O O O Si O Si Si O Si O O O O Si O O O O O O O O Si O Si Si Si O O Si O O O O O Hf O O O O O O Hf Hf Hf Hf O Hf Hf O O O O O O O Hf O Hf O O O O O O Hf O Hf Hf O O Hf O Hf O O O O O Hf Hf Hf O O Hf O O O Hf O O O Hf Hf O O Hf O O O O Hf Hf O O Ge O O O Pm O O Pm O O O O Pm O Ge O Ge O Pm Ge O O", "tags": "1001110011011110011100101001010001101000000101000011000101100111111101012112212121111221111122222121122112221122212211111111222211122122121122221111111111111111111111", "positions_angstrom": [[9.821, 7.0, 11.505], [4.109, 6.675, 7.27], [1.584, 4.051, 7.794], [8.323, 1.274, 10.947], [8.968, 9.484, 11.974], [1.768, 2.821, 10.42], [2.352, 7.379, 5.517], [8.678, 5.124, 7.411], [2.146, 1.562, 9.45], [8.787, 3.415, 9.497], [1.629, 8.667, 6.238], [6.932, 3.886, 12.356], [9.262, 0.422, 14.279], [1.855, 8.636, 9.481], [6.367, 10.216, 11.972], [1.655, 8.47, 7.864], [7.398, 9.168, 8.327], [3.532, 7.101, 11.516], [7.776, 10.286, 11.223], [3.93, 1.607, 14.956], [3.836, 0.393, 6.095], [2.869, 3.189, 7.326], [2.948, 6.465, 12.901], [0.127, 3.354, 7.629], [2.099, 5.274, 13.624], [7.943, 5.652, 6.047], [7.91, 9.407, 5.227], [0.476, 9.108, 10.224], [6.96, 10.434, 7.407], [2.346, 7.422, 10.447], [5.672, 6.67, 7.69], [6.789, 10.482, 5.786], [5.194, 10.15, 5.545], [3.076, 9.66, 9.628], [4.53, 8.293, 11.934], [5.534, 3.272, 6.452], [10.258, 8.52, 11.564], [0.074, 8.82, 5.75], [6.182, 8.06, 8.386], [6.534, 6.389, 6.359], [7.602, 4.289, 5.174], [2.514, 9.981, 5.844], [3.943, 3.288, 6.096], [4.632, 1.111, 10.265], [9.007, 8.393, 5.952], [5.04, 9.616, 12.743], [3.984, 0.674, 7.701], [2.973, 6.073, 6.264], [8.116, 2.613, 7.077], [3.692, 1.853, 5.342], [0.276, 2.48, 10.995], [1.738, 4.132, 9.442], [9.042, 3.619, 7.925], [3.614, 4.779, 5.442], [7.008, 1.477, 5.141], [4.895, 3.562, 9.933], [8.846, 6.849, 5.4], [3.003, 2.842, 11.525], [5.741, 2.752, 12.227], [8.65, 8.45, 7.551], [5.913, 5.393, 8.658], [3.467, 0.653, 9.225], [8.541, 3.494, 12.086], [9.182, 2.623, 10.846], [4.556, 2.5, 11.091], [5.478, 5.032, 10.138], [0.56, 8.811, 13.018], [6.701, 4.998, 11.2], [7.038, 2.917, 5.911], [7.73, 9.567, 9.799], [1.665, 5.462, 7.016], [5.402, 9.443, 14.275], [0.499, 6.204, 23.596], [2.854, 9.708, 15.332], [2.566, 4.785, 19.335], [8.139, 7.945, 21.587], [5.418, 0.95, 21.782], [9.018, 0.943, 17.95], [8.183, 2.693, 23.542], [4.19, 6.204, 19.849], [0.493, 2.704, 23.601], [5.463, 2.768, 18.477], [2.811, 7.9, 19.407], [0.359, 4.809, 16.286], [5.423, 6.317, 18.083], [0.492, 9.706, 23.603], [6.891, 4.444, 23.169], [8.021, 7.668, 16.098], [6.74, 4.628, 18.3], [6.186, 0.814, 18.452], [9.142, 5.784, 15.696], [4.096, 4.46, 17.822], [8.139, 4.442, 21.584], [8.183, 9.69, 23.548], [5.418, 4.449, 21.779], [1.641, 7.955, 23.174], [0.168, 0.952, 21.785], [2.832, 1.096, 19.46], [2.889, 7.961, 21.587], [4.125, 2.705, 20.0], [1.642, 5.669, 17.462], [8.139, 0.941, 21.589], [5.418, 7.952, 21.781], [9.78, 3.141, 15.123], [0.2, 2.24, 18.122], [0.166, 7.954, 21.787], [4.303, 2.7, 22.068], [6.889, 7.945, 23.172], [1.523, 3.133, 16.651], [5.662, 2.848, 16.423], [1.639, 0.954, 23.177], [8.188, 6.189, 23.542], [9.554, 2.699, 22.071], [9.512, 4.004, 17.762], [5.742, 2.698, 23.596], [2.934, 9.706, 23.547], [1.631, 2.977, 19.356], [0.976, 0.51, 18.948], [8.349, 4.293, 19.473], [10.283, 9.704, 17.707], [3.525, 3.165, 16.109], [0.988, 4.587, 12.728], [6.485, 6.368, 16.342], [7.845, 0.941, 19.502], [2.89, 4.452, 21.583], [2.939, 6.204, 23.537], [2.937, 2.707, 23.545], [9.556, 6.198, 22.07], [6.99, 2.755, 19.83], [9.05, 6.206, 19.944], [3.941, 7.649, 17.621], [9.552, 9.701, 22.074], [6.888, 0.944, 23.174], [6.673, 7.482, 19.099], [5.746, 6.198, 23.593], [4.306, 6.201, 22.065], [1.623, 6.364, 19.926], [0.168, 4.449, 21.785], [8.555, 7.929, 14.141], [3.085, 4.436, 14.624], [1.644, 4.452, 23.172], [4.302, 9.702, 22.072], [5.741, 9.697, 23.6], [2.889, 0.958, 21.59], [8.328, 7.809, 19.546], [0.437, 0.841, 16.483], [1.094, 6.061, 14.74], [3.717, 0.134, 12.649], [9.509, 5.635, 13.183], [7.176, 9.337, 16.46], [3.663, 9.752, 19.868], [2.117, 7.75, 16.064], [9.45, 2.585, 19.926], [1.431, 8.605, 18.094], [8.98, 9.523, 19.836], [3.714, 1.586, 17.712], [5.232, 10.41, 16.294], [10.355, 8.801, 15.809], [10.478, 1.537, 14.92], [1.356, 1.34, 13.845], [9.736, 9.233, 14.135], [4.378, 5.998, 10.734], [7.509, 4.172, 15.945], [2.861, 0.482, 14.136], [9.092, 7.94, 17.893], [7.127, 4.577, 13.781]]}, "notes_on_the_results": {"known_limit": "Where our DFT code holds a lanthanide's 4f shell in the core, it uses pslibrary's PAW files with an added f projector. That projector was set by agreement with VASP, so a repeat in VASP isn't wholly independent. "}, "run_times": ["melt and quench of 2 cells with the learned potential PET-MAD, 64 runs (166 atoms): 2,229 to 7,440 s each on 4 vCPUs (AMD EPYC, Intel Xeon).", "r²SCAN relaxation in our DFT code, 127 runs (166 atoms): 146 to 2,264 s each on 16 vCPUs (AMD EPYC, Intel Xeon).", "HSE06 single point in our DFT code, 4 runs (166 atoms): 524 to 1,050 s each on 16 vCPUs (AMD EPYC, Intel Xeon)."]}